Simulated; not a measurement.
{"what": "The passage of one Si atom through monolayer h-BN with a single N vacancy.", "series": ["Non-metal atoms through monolayer h-BN with a single N vacancy (the atom changes)", "Si atoms through openings in monolayer h-BN (the opening changes)"], "method": "Plane-wave PAW DFT in VASP 6.6.1, with Gaussian smearing of 0.01 eV, and a correction of the energy for the cell's dipole. Structures, and every value that names no other method, are from r²SCAN+rVV10 on Γ alone, at its own lattice constant. Structures, paths and vibrations are on quicker settings (450 eV, coarser grids and softer datasets), and the values under energies are single points at 500 eV. At each minimum and top the next lower total moment was tried too. So was the next higher, if the free guest and the empty sheet have that much, if moments were opposed, or if the gap for turning a spin was under 1.2 eV. Where a low-lying state had two or more unpaired electrons on separate atoms, one start with those opposed was tried as well. The values of HSE06+D3(BJ), rev-vdW-DF2, RPBE+D3(0) are single points at those structures, from r²SCAN+rVV10's lowest spin state and any of another total within 0.4 eV, and not their own minima or saddles. D3 is added by the library dftd3, with no three-body term. The periodic cell is neutral, with one guest, and the sheet free-standing, with no substrate or field. Spin is collinear, with no spin–orbit coupling. Energies are static, with no zero-point or thermal terms, except where they say so.", "search": "The learned potential PET-MAD-S 1.6 proposed the structures: it dropped the atom on up to ten spots of each face (or of one, where they're alike) and put it at 16 random places in the sheet, all within 2.3 Å of the defect's middle, and relaxed 15 ways through, of which 1 had its minima relaxed in DFT. The minima and tops given here were then relaxed in r²SCAN+rVV10, with every atom free and the cell fixed, by our own optimiser. A hop's images were roughly relaxed across it, each with a spring to its proposed place, and its saddle was then converged with no spring. A saddle's order was tested only in the guest's own vibrations. The atom was also dropped into the widest channel in r²SCAN+rVV10 itself, and straight over the potential's best landing if that lay within the sheet and no other drop had reached it. The path is the lowest over all those hops, which may be joined through copies by symmetry. Hops that looked far lower than the highest weren't climbed. No path was tried on which the atom stays behind in place of one of the sheet's, or carries one away, so a lower route may exist.", "lab_check": "This kind missed its only measured barrier: r²SCAN+rVV10 gives 4.2 eV for H through flat graphene, four times the 1.0 eV that one lab infers for it (Sun et al., arXiv:1912.09220), perhaps of another process. H's binding to graphene is within 3% of a value inferred from its lifetime on graphite, and Si's bond in graphene's vacancy within 4% of its imaged length. Six of seven observed sites or moments are right. The exception is H on h-BN, which is seen on B in a thin film, and here rests unbonded. Nothing is checked for the chalcogenides, or for a barrier at a defect.", "known_errors": "The search can miss a lower path or minimum. Two random cases that were searched again, harder and from another seed, gave the same within 1 meV, which is too few to say how often. The cell's size is still untested for atoms. The other functionals are at the main one's lattice constant, so part of their spread is strain. In graphene and h-BN, RPBE gains about 0.8 eV for each Å by which the sheet's bonds lengthen in all, which can be most of a low barrier, and rev-vdW-DF2 a third of that. ", "definitions": "A minimum counts if the guest has pulled none of the sheet's atoms from its place and lies within 3.1 Å of the defect's axis, or else only where no other was found. A landing is the lowest such one that an atom dropped from that side relaxed into, which can lie within the sheet, or any lower one on the paths at over 0.5 Å from the middle on that side, if the way from there has the same top. A barrier is the path's top over that landing, so it leaves out the energy to get away again afterwards. The binding energy is the free atom's and the empty sheet's, less that of the deepest minimum that counts, which needn't lie on the path. A height is over the sheet's middle plane, as that lies about the atom. ", "empty_sheet": {"cell": "B36N35", "lattice_constant_A": 2.498, "faces_are_alike": false, "widest_straight_channel_radius_to_the_nuclei_A": 1.39, "buckling_A": 0.51, "cell_moment_muB": {"r²SCAN+rVV10": 1.0, "HSE06+D3(BJ)": 1.0, "rev-vdW-DF2": 1.0, "RPBE+D3(0)": 1.0}, "gap_between_the_cells_levels_at_Γ_eV": {"r²SCAN+rVV10": 1.53, "HSE06+D3(BJ)": 1.85}, "about": "It was relaxed from the lowest form that an earlier search, in our DFT code, had found from starts near the plain cut. One whose atoms have hopped to other sites could be lower.", "largest_move_as_the_opening_relaxed_A": 0.36}, "free_atom_moment_muB": {"r²SCAN+rVV10": 2.0, "HSE06+D3(BJ)": 2.0, "rev-vdW-DF2": 2.0, "RPBE+D3(0)": 2.0}, "outcome": "In r²SCAN+rVV10 the top lies 2.1 eV under the free atom, so the barrier and any rate are only those of moving between two bound sites, and not of getting free. In r²SCAN+rVV10 the opening holds the atom 4.2 eV more tightly than the perfect sheet's face does, so getting away costs more than passing.", "energies": {"barrier_from_above_eV": {"r²SCAN+rVV10": 2.78, "HSE06+D3(BJ)": 2.66, "rev-vdW-DF2": 2.74, "RPBE+D3(0)": 2.99}, "barrier_from_below_eV": {"r²SCAN+rVV10": 2.78, "HSE06+D3(BJ)": 2.66, "rev-vdW-DF2": 2.73, "RPBE+D3(0)": 2.98}, "binding_energy_eV": {"r²SCAN+rVV10": 4.92, "HSE06+D3(BJ)": 5.1, "rev-vdW-DF2": 4.68, "RPBE+D3(0)": 4.45}, "top_over_the_free_atom_eV": {"r²SCAN+rVV10": -2.14, "HSE06+D3(BJ)": -2.44, "rev-vdW-DF2": -1.94, "RPBE+D3(0)": -1.47}, "deepest_minimum_over_an_adatom_on_the_perfect_sheet_eV": {"r²SCAN+rVV10": -4.18, "HSE06+D3(BJ)": -4.32, "rev-vdW-DF2": -3.91, "RPBE+D3(0)": -3.79}, "top_over_an_adatom_on_the_perfect_sheet_eV": {"r²SCAN+rVV10": -1.4, "HSE06+D3(BJ)": -1.66, "rev-vdW-DF2": -1.17, "RPBE+D3(0)": -0.81}}, "agreement": {"barrier_from_above": "The 4 functionals span 0.33 eV (12% of r²SCAN+rVV10's value), and agree on the sign.", "binding_energy": "The 4 functionals span 0.65 eV (13% of r²SCAN+rVV10's value), and agree on the sign.", "top_over_the_free_atom": "The 4 functionals span 0.97 eV (45% of r²SCAN+rVV10's value), and agree on the sign."}, "the_guest's_vibrations_per_cm": {"about": "Harmonic, and negative where imaginary. The sheet is held still, so the top's lowest, which is taken as the one along the path, can be real. Those under about 100, or 200 for H, are within the noise.", "at_the_landing_from_above": [361, 461, 461], "at_the_top": [-104, 695, 696]}, "what_zero_point_energy_would_add_to_the_barrier_eV": 0.01, "rates": {"about": "Passages a second of an atom at the upper landing, by harmonic transition-state theory with no tunnelling: the prefactor times exp(−barrier/kT). The prefactor has only the guest's own vibrations and zero-point energy, with the sheet held still and soft or imaginary modes taken as at least 50 cm⁻¹, so it's rough, by a factor of ten or more. It leaves out getting away on the far side, and the atom's leaving, pairing or etching the sheet by easier ways.", "at_25_C": {"log10_of_the_prefactor_per_s": 12.5, "log10_of_the_rate_per_s": {"r²SCAN+rVV10": -34.5, "HSE06+D3(BJ)": -32.4, "rev-vdW-DF2": -33.8, "RPBE+D3(0)": -38.0}, "spread_in_decades": 5.6}, "at_400_C": {"log10_of_the_prefactor_per_s": 12.6, "log10_of_the_rate_per_s": {"r²SCAN+rVV10": -8.2, "HSE06+D3(BJ)": -7.3, "rev-vdW-DF2": -7.9, "RPBE+D3(0)": -9.7}, "spread_in_decades": 2.5}}, "landing_from_above": {"height_A": 1.38, "nearest_neighbours_A": {"B": [1.95, 1.95, 1.96]}, "moment_in_the_guest's_paw_sphere_muB": 0.28, "guest_bader_charge_e": 1.51, "largest_move_of_a_sheet_atom_A": 1.27, "cell_moment_muB": {"r²SCAN+rVV10": 1.0, "HSE06+D3(BJ)": 1.0, "rev-vdW-DF2": 1.0, "RPBE+D3(0)": 1.0}, "gap_between_the_cells_levels_at_Γ_eV": {"r²SCAN+rVV10": 1.53, "HSE06+D3(BJ)": 2.27}}, "landing_from_below": {"height_A": -1.38, "nearest_neighbours_A": {"B": [1.95, 1.95, 1.96]}, "moment_in_the_guest's_paw_sphere_muB": 0.28, "guest_bader_charge_e": 1.51, "largest_move_of_a_sheet_atom_A": 1.08, "cell_moment_muB": {"r²SCAN+rVV10": 1.0, "HSE06+D3(BJ)": 1.0, "rev-vdW-DF2": 1.0, "RPBE+D3(0)": 1.0}, "gap_between_the_cells_levels_at_Γ_eV": {"r²SCAN+rVV10": 1.52, "HSE06+D3(BJ)": 2.27}}, "top_of_the_path": {"height_A": 0.11, "nearest_neighbours_A": {"B": [1.79, 1.79, 1.79]}, "moment_in_the_guest's_paw_sphere_muB": 0.21, "guest_bader_charge_e": 2.07, "largest_move_of_a_sheet_atom_A": 0.93, "cell_moment_muB": {"r²SCAN+rVV10": 1.0, "HSE06+D3(BJ)": 1.0, "rev-vdW-DF2": 1.0, "RPBE+D3(0)": 1.0}, "gap_between_the_cells_levels_at_Γ_eV": {"r²SCAN+rVV10": 1.32, "HSE06+D3(BJ)": 1.79}, "energy_of_deforming_the_sheet_alone_eV": 4.11}, "path": {"about": "From above to below, in r²SCAN+rVV10 on the quicker settings. Energies count from the landing from above, and the images' include the smearing's entropy. Images are only roughly relaxed, on springs, and can lie a few per cent over a saddle. Of two humps in a hop that mirror each other only one was climbed.", "steps": [{"minimum_eV": 0.0, "height_A": 1.38, "nearest_neighbours_A": {"B": [1.95, 1.95, 1.96]}}, {"hop": "climbed", "top_eV": 2.8, "images_height_A": [1.38, 1.11, 0.68, 0.11, -0.37, -0.88, -1.38], "images_eV": [0.0, 0.83, 2.1, 2.8, 2.24, 0.87, 0.0], "images_cell_moment_muB": [1.0, 1.0, 1.0, 1.0, 1.0, 1.0, 1.0]}, {"minimum_eV": 0.0, "height_A": -1.38, "nearest_neighbours_A": {"B": [1.95, 1.95, 1.96]}}], "crosses_this_far_from_the_axis_A": 0.0}, "structures": {"about": "Cartesian positions in Å, from r²SCAN+rVV10, of the guest and then of 24 of the sheet's atoms about its way.", "cell": [[14.99, 0.0, 0.0], [-7.495, 12.982, 0.0], [0.0, 0.0, 14.0]], "empty": ["B -1.09 0.70 0.12", "B -2.47 2.87 -0.01", "N -1.21 2.14 -0.03", "B 1.24 -3.60 -0.14", "B 0.00 -1.43 -0.36", "N 1.23 -2.14 -0.18", "B 1.09 0.70 0.12", "N 2.39 0.00 0.15", "B 0.00 2.91 -0.06", "N 1.21 2.14 -0.03", "N 0.00 4.34 -0.09", "B 2.47 -1.44 0.01", "N 3.73 -2.15 0.04", "B 3.68 0.71 0.13", "B 2.47 2.87 -0.01", "N 3.72 2.15 0.08", "N -3.73 -2.15 0.04", "B -3.68 0.71 0.13", "N -2.39 0.00 0.15", "N -3.72 2.15 0.08", "B -1.24 -3.60 -0.14", "N 0.00 -4.33 -0.16", "B -2.47 -1.44 0.01", "N -1.23 -2.14 -0.18"], "landing_from_above": ["Si 0.00 0.00 1.89", "B -1.45 0.84 0.88", "B -2.51 2.90 0.10", "N -1.29 2.21 0.45", "B 1.26 -3.63 0.10", "B 0.00 -1.68 0.88", "N 1.27 -2.22 0.44", "B 1.45 0.84 0.88", "N 2.56 0.01 0.44", "B 0.00 2.90 0.37", "N 1.29 2.21 0.45", "N 0.00 4.32 0.08", "B 2.51 -1.45 0.36", "N 3.74 -2.16 0.08", "B 3.77 0.72 0.10", "B 2.51 2.90 0.10", "N 3.76 2.17 0.00", "N -3.74 -2.16 0.08", "B -3.77 0.72 0.10", "N -2.56 0.01 0.45", "N -3.76 2.17 0.01", "B -1.26 -3.63 0.10", "N 0.00 -4.34 0.00", "B -2.51 -1.45 0.37", "N -1.27 -2.22 0.45"], "landing_from_below": ["Si 0.00 0.00 -1.88", "B -1.45 0.84 -0.88", "B -2.51 2.90 -0.10", "N -1.29 2.21 -0.44", "B 1.26 -3.63 -0.10", "B 0.00 -1.68 -0.88", "N 1.27 -2.22 -0.44", "B 1.45 0.84 -0.88", "N 2.56 0.01 -0.44", "B 0.00 2.90 -0.36", "N 1.29 2.21 -0.44", "N 0.00 4.32 -0.08", "B 2.51 -1.45 -0.36", "N 3.74 -2.16 -0.08", "B 3.77 0.72 -0.10", "B 2.51 2.90 -0.10", "N 3.76 2.17 -0.01", "N -3.74 -2.16 -0.07", "B -3.77 0.72 -0.10", "N -2.56 0.01 -0.44", "N -3.76 2.17 0.00", "B -1.26 -3.63 -0.09", "N 0.00 -4.34 0.00", "B -2.51 -1.45 -0.36", "N -1.27 -2.22 -0.44"], "top_of_the_path": ["Si 0.00 0.00 -0.42", "B -1.54 0.89 -0.66", "B -2.56 2.97 -0.25", "N -1.35 2.31 -0.60", "B 1.29 -3.70 -0.24", "B 0.00 -1.77 -0.66", "N 1.33 -2.32 -0.60", "B 1.54 0.89 -0.67", "N 2.67 0.01 -0.60", "B 0.00 2.94 -0.48", "N 1.35 2.31 -0.61", "N 0.00 4.35 -0.14", "B 2.55 -1.47 -0.47", "N 3.77 -2.17 -0.14", "B 3.85 0.74 -0.24", "B 2.56 2.97 -0.25", "N 3.79 2.19 -0.13", "N -3.77 -2.17 -0.14", "B -3.85 0.74 -0.24", "N -2.67 0.01 -0.60", "N -3.79 2.19 -0.13", "B -1.29 -3.70 -0.24", "N 0.00 -4.38 -0.12", "B -2.55 -1.47 -0.47", "N -1.33 -2.32 -0.60"]}, "run_times": ["r²SCAN+rVV10 relaxations of the perfect sheet's unit in VASP, at eight lattice constants (2 atoms): 412 s on 8 vCPUs (AMD EPYC).", "r²SCAN+rVV10 relaxation in VASP, with any trials of other spin states, 6 runs (71 to 72 atoms): 1,143 to 5,645 s each on 16 vCPUs (AMD EPYC, Intel Xeon).", "a search for resting places and paths, by the learned potential PET-MAD-S 1.6 (72 atoms): 1,040 s on 8 vCPUs (AMD EPYC).", "r²SCAN+rVV10 relaxation of one image across its path, in VASP, 5 runs (72 atoms): 965 to 1,440 s each on 16 vCPUs (AMD EPYC, Intel Xeon).", "r²SCAN+rVV10 search for a saddle in VASP, with the guest's vibrations and any trials of other spin states there (72 atoms): 2,019 s on 16 vCPUs (AMD EPYC).", "single points in VASP, with any trials of other spin states, by r²SCAN+rVV10, rev-vdW-DF2, RPBE+D3(0), 4 runs (71 to 72 atoms): 803 to 2,453 s each on 16 vCPUs (AMD EPYC, Intel Xeon).", "single points in VASP, with any trials of other spin states, by r²SCAN+rVV10, HSE06+D3(BJ), 4 runs (71 to 72 atoms): 540 to 965 s each on 32 vCPUs (AMD EPYC, Intel Xeon).", "single points in VASP, with any trials of other spin states, by r²SCAN+rVV10 (71 atoms): 2,202 s on 16 vCPUs (AMD EPYC).", "the guest's vibrations by finite differences, in r²SCAN+rVV10, in VASP (72 atoms): 918 s on 16 vCPUs (AMD EPYC).", "single points in VASP, with any trials of other spin states, by r²SCAN+rVV10, rev-vdW-DF2, RPBE+D3(0) (1 atoms): 586 s on 8 vCPUs (AMD EPYC).", "single points in VASP, with any trials of other spin states, by r²SCAN+rVV10, HSE06+D3(BJ) (1 atoms): 366 s on 8 vCPUs (AMD EPYC).", "single points in VASP, with any trials of other spin states, by r²SCAN+rVV10 (1 atoms): 328 s on 8 vCPUs (AMD EPYC)."]}